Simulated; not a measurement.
{"formula": "Al2Mo3O12", "space_group": "Pbcn", "property": "electric field gradients and quadrupole couplings", "method": {"name": "r²SCAN", "program": "dft", "known_error": "In our tests on 74 crystals, 83 quadrupole couplings of various elements lay typically 10% from the measured ones, and within 25% four times in five, though small ones can be far off."}, "notes": ["The gradients are for atoms at rest. Vzz is the tensor's principal value of largest size. A coupling is the size of eQVzz/h, for the isotope's tabulated quadrupole moment Q (Stone, IAEA, INDC(NDS)-0833, 2021). A site's number counts its element's sites in the structure's order.", "The remaining notes are on the crystal's structure and ground state.", "In a wide-gap oxide of Ti, V, Nb, Ta, Mo or W, the gap in r²SCAN is typically 0 to 15% below the measured edge of absorption, by our tests."], "structure": {"cell": {"a": 12.54, "b": 9.047, "c": 9.129}, "sites": [["Al", "8d", 0.1195, 0.2502, 0.0356], ["Mo", "4c", 0, 0.5242, 0.25], ["Mo", "8d", 0.1452, 0.1019, 0.3799], ["O", "8d", 0.0207, 0.1795, 0.4239], ["O", "8d", 0.0628, 0.3652, 0.8826], ["O", "8d", 0.0965, 0.4101, 0.1667], ["O", "8d", 0.1401, 0.0907, 0.9069], ["O", "8d", 0.1723, 0.1365, 0.1935], ["O", "8d", 0.2439, 0.1802, 0.4929]], "relaxed_in": "r²SCAN", "starting_structure": "a calculated one from the Materials Project"}, "values": {"sites": {"Al": {"Vzz_1e21_V_per_m2": 0.097, "asymmetry": 0.55, "Vzz_axis": "at 28° to its shortest bond (to O)", "isotope": "27Al", "quadrupole_coupling_size_MHz": 0.345, "highest_NQR_line_MHz": 0.098}, "Mo1": {"Vzz_1e21_V_per_m2": 2.29, "asymmetry": 0.06, "isotope": "95Mo", "quadrupole_coupling_size_MHz": 1.22, "highest_NQR_line_MHz": 0.365}, "Mo2": {"Vzz_1e21_V_per_m2": 2.84, "asymmetry": 0.62, "isotope": "95Mo", "quadrupole_coupling_size_MHz": 1.51, "highest_NQR_line_MHz": 0.426}, "O1": {"Vzz_1e21_V_per_m2": 3.86, "asymmetry": 0.19, "isotope": "17O", "quadrupole_coupling_size_MHz": 2.39, "highest_NQR_line_MHz": 0.712}, "O2": {"Vzz_1e21_V_per_m2": 4.13, "asymmetry": 0.13, "isotope": "17O", "quadrupole_coupling_size_MHz": 2.56, "highest_NQR_line_MHz": 0.765}, "O3": {"Vzz_1e21_V_per_m2": 3.68, "asymmetry": 0.05, "isotope": "17O", "quadrupole_coupling_size_MHz": 2.28, "highest_NQR_line_MHz": 0.683}, "O4": {"Vzz_1e21_V_per_m2": 3.96, "asymmetry": 0.09, "isotope": "17O", "quadrupole_coupling_size_MHz": 2.45, "highest_NQR_line_MHz": 0.734}, "O5": {"Vzz_1e21_V_per_m2": 3.72, "asymmetry": 0.15, "isotope": "17O", "quadrupole_coupling_size_MHz": 2.3, "highest_NQR_line_MHz": 0.688}, "O6": {"Vzz_1e21_V_per_m2": 3.97, "asymmetry": 0.18, "isotope": "17O", "quadrupole_coupling_size_MHz": 2.46, "highest_NQR_line_MHz": 0.732}}}, "ground_state": {"method": "r²SCAN", "program": "dft", "energy_above_hull_meV_per_atom": 0, "magnetic_order": "none"}, "notes_on_the_results": {"notes": ["By Löwdin's projections, Al's p orbital along the axis of Vzz holds 0.42 electrons, and the two across it 0.42 each on average. These counts move charge from anions to cations, so they compare only between sites with like neighbours, and to about 0.03 electron. In our tests an imbalance of under 0.2 electron followed the gradient poorly."]}, "run_times": {"this_property": ["r²SCAN single point with electric field gradients (68 atoms, 36 k-points): 25 s on 16 vCPUs (AMD EPYC).", "r²SCAN single point (68 atoms, 36 k-points): 41 s on 16 vCPUs (AMD EPYC).", "Together these used 18 vCPU-minutes."]}}